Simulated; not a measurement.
{"formula": "VCoRhGe", "space_group": "I-4m2", "property": "plasma frequency and Fermi velocity", "method": {"name": "r²SCAN", "program": "The DFT code and BoltzTraP2 26.3.1", "known_error": "In our tests on 28 metals, its plasma frequencies missed the measured ones by 13% in the median and were mostly too high, most of all in the magnets Fe and FeSn, at 1.7 and 2.6 times the measured."}, "notes": ["BoltzTraP2 interpolated the bands from 330 irreducible k-points. The sums over the Fermi surface are at 300 K, without spin–orbit coupling. The plasma frequency is Drude's, unscreened. All electrons are taken to have one mean free path λ, which isn't calculated. Correlations that make electrons heavier are left out.", "These are the figures of the magnetic order that is given, and can change much with that order.", "The remaining notes are on the crystal's structure and ground state.", "r²SCAN puts the magnetic metals Cr, Fe and Co too low in energy beside many of their compounds, so one that has been made can seem unstable, most of all where that element is among its competing phases.", "r²SCAN can give a metal moments that are too large, or that the real one lacks, and can choose the wrong order."], "values": {"plasma_frequency_eV": 2.95, "rms_fermi_velocity_1e5_m_per_s": 3.52, "resistivity_times_mean_free_path_1e-16_ohm_m2": 21.7, "lowest_plasma_frequency_eV": 2.68, "highest_plasma_frequency_eV": 3.08, "resistivity_times_mean_free_path_along_best_axis_1e-16_ohm_m2": 20.0, "resistivity_times_mean_free_path_along_worst_axis_1e-16_ohm_m2": 26.0, "spin_polarisation_of_current_percent": 27}, "structure": {"cell": {"a": 3.795, "c": 7.032}, "sites": [["V", "2a", 0, 0, 0], ["Co", "2c", 0, 0.5, 0.25], ["Rh", "2d", 0, 0.5, 0.75], ["Ge", "2b", 0, 0, 0.5]], "relaxed_in": "r²SCAN", "starting_structure": "a calculated one from the Alexandria database"}, "ground_state": {"method": "r²SCAN", "program": "dft", "energy_above_hull_meV_per_atom": 89, "magnetic_order": "ferromagnetic"}, "notes_on_the_results": {"notes": ["The plasma frequency is 3.08 eV in the ab plane and 2.68 along c, with a root mean square of 2.95.", "The resistivity times λ is 20.0 × 10⁻¹⁶ Ω m² in the ab plane and 26.0 along c, with a harmonic mean of 21.7.", "The mean plasma frequency is 2.36 eV for the majority spin and 1.78 eV for the minority spin, which add in squares. In these sums the two spins have 0.23 and 0.11 states per eV and atom, with root-mean-square velocities of 3.39 and 3.79 × 10⁵ m/s. With one relaxation time, the current's spin polarisation is 27%, in favour of the majority spin."]}, "run_times": {"this_property": ["r²SCAN single point with band energies, 3 runs (4 atoms, 4,800 k-points, spin-polarised): from 18 s (bands at 330 k-points) to 19 s (bands at 163 k-points) on 16 vCPUs (AMD EPYC), summing to 55 s.", "BoltzTraP2, band interpolation and Boltzmann transport, 2 runs (4 atoms, 10 bands): 10 s (163 irreducible k-points) and 12 s (330 irreducible k-points) on 4 vCPUs (AMD EPYC).", "Together these used 16 vCPU-minutes."]}}